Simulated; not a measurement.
{"formula": "MnC4N6", "space_group": "Pnnm", "property": "orbital make-up of the electronic states", "method": {"name": "r²SCAN, with Löwdin's projections of the states", "program": "our DFT code", "known_error": "In our tests on 61 crystals, our DFT code and VASP agreed within 0.05 eV on a centre and 1 point on a share nine times in ten, but another choice of orbitals often changes a share by 10 to 60% of itself, and typically moves a centre by 0.1 eV, or by 0.3 for an early metal's d and 0.7 for a metal's p."}, "notes": ["Our DFT code projects the states on free atoms' orbitals, made orthogonal by Löwdin's method, and our own script averages over energy, so counts and shares are approximate.", "A shell's centre is the mean energy of the middle 80% of its filled states, over all its element's atoms, and its marks are the means around their 10% and 90% points. Its count includes its share of the bonds, so a formally empty shell has one too.", "What a shell has below the lowest energy that is counted, as in the 2s bands of N, O and F, is left out, so its count can be short.", "Energies are from the valence-band top, and states are counted down to −12 eV. A shell may have gaps between its marks, so its centre is a mean and needn't be a level. Weight in a distant band can pull a mark far out, and the centre too.", "The shares of the highest filled and the lowest empty state are means over any states that are degenerate with them. Those within 0.3 eV can differ, since a flatter band nearby can outweigh that state.", "The rest of the states lies in shells that aren't named, such as most elements' outer s, or in no orbital, as between the atoms. Most metals' empty p shells aren't projected on, so their neighbours' counts and shares take in part of that weight.", "The remaining notes are on the crystal's structure and ground state.", "r²SCAN can choose the wrong magnetic order, or give one to a crystal that really has none."], "caution": "The crystal's structure or ground state is in some doubt; see the notes after the results.", "structure": {"cell": {"a": 6.195, "b": 7.284, "c": 7.545}, "sites": [["Mn", "2a", 0, 0, 0], ["C", "8h", 0.2459, 0.3488, 0.1503], ["N", "4g", 0.1812, 0.2807, 0], ["N", "8h", 0.2072, 0.899, 0.2084]], "relaxed_in": "r²SCAN", "starting_structure": "a measured one from the Crystallography Open Database"}, "values": {"filled_shells": {"Mn 3d": {"electrons_per_atom": 5.2, "centre_eV": -1.87, "lower_mark_eV": -5.3, "upper_mark_eV": -0.2}, "C 2p": {"electrons_per_atom": 1.8, "centre_eV": -5.15, "lower_mark_eV": -7.2, "upper_mark_eV": -3.2}, "N 2p": {"electrons_per_atom": 3.5, "centre_eV": -4.52, "lower_mark_eV": -7.0, "upper_mark_eV": -1.5}}, "shares_within_0.3_eV_of_the_valence_band_top_percent": {"Mn 3d": 68, "N 2p": 15, "C 2p": 3, "the rest": 15}, "shares_within_0.3_eV_of_the_conduction_band_bottom_percent": {"Mn 3d": 61, "C 2p": 23, "N 2p": 11, "the rest": 6}, "shares_of_the_highest_filled_state_percent": {"Mn 3d": 69, "N 2p": 14, "C 2p": 3, "the rest": 14}, "shares_of_the_lowest_empty_state_percent": {"Mn 3d": 62, "C 2p": 23, "N 2p": 11, "the rest": 4}}, "ground_state": {"method": "r²SCAN", "program": "our DFT code", "energy_above_hull_meV_per_atom": 301, "magnetic_order": "antiferromagnetic"}, "notes_on_the_results": {"notes": ["The remaining notes are on the crystal's structure and ground state.", "Without a U, the gap in r²SCAN of a compound with moments on an open d shell can be several times too narrow."]}, "run_times": {"this_property": ["Our DFT code, r²SCAN single point with density of states (22 atoms, 4×4×4 k-mesh, 576-point k-mesh for the density of states, spin-polarised): 78 s on 16 vCPUs (AMD EPYC)."]}}